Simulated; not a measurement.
{"material": "amorphous SiO₂/largely crystalline HfO₂ with an oxide layer of 75% Ca and 25% Ra", "family": "dipole layers between amorphous silica and largely crystalline hafnia", "design": {"dopant": "Ca", "codopant": "Ra", "share": 25}, "added_cations_1e14_per_cm2": {"Ca": 5.44, "Ra": 1.81}, "method": "Learned potentials made this structure. NEP89 quenched the two films, and PET-MAD relaxed them, and then, with every mass set to 25 u, melted the middle of the stack at 5000 K, held it at 3200 K for 4.5 ps, cooled it to 1400 K in 9 ps and then to 100 K, and relaxed it. r²SCAN at 500 eV (PAW, Γ point, dipole correction) then relaxed it for up to 12 steps, towards 0.12 eV/Å. Atoms tagged 0 stayed where the potentials put them, and those tagged 2 moved as one body. The undoped stacks' and crystalline oxides' values were calculated beforehand in the DFT code, with the same PAW files. A threshold shift is the vacuum step of a blank, which is the same stack with a layer of HfO₂, less this stack's.", "check_against_measurements": "This method missed its check: for six elements, differences between mean shifts were 0.32 V off, where 0.25 was allowed and predicting no change gives 0.44. That supports a large change's direction, and not its size. The other quantities are unchecked. No measured shift was compared for Ca. No measured shift was compared for Ra.", "limits": "There is no silicon channel, gate metal or fixed charge, and the layer was put at the interface by hand. The potentials have no explicit long-range electrostatics. PET-MAD's energies favour large dipoles more than r²SCAN's do, so it probably exaggerates differences between layers. The slab's free faces can set its gap. The melt's height is fixed by an assumed volume for each oxide, which the added thickness mostly repeats.", "note": "This is one small glass. Its step scatters from glass to glass by 0.6 to 1.2 V, depending on the layer, so only the mean of many is a prediction. A state's shares are as the DFT code divides it among the atoms, and another division would give other shares.", "zero_of_the_shifts": "The blank only adds HfO₂ to HfO₂, which should shift nothing, yet its vacuum step lies 0.26 ± 0.05 V from that of the stack with no layer, for an unknown cause. So the zero of these shifts is unsure by about that much, and those from the blank were mostly more negative than the measured ones.", "threshold_shift_of_all_cells_V": {"mean": -1.107, "standard_error": 0.083, "cells": 127, "mean_from_the_stack_with_no_layer": -0.846}, "r2SCAN": {"vacuum_step_hafnia_less_silica_eV": -0.973, "slab_gap_eV": 3.891, "highest_filled_state_shares": {"O": 0.94, "Si": 0.04, "Hf": 0.0, "Ca": 0.02, "Ra": 0.0}, "lowest_empty_state_shares": {"O": 0.51, "Si": 0.0, "Hf": 0.3, "Ca": 0.1, "Ra": 0.08}, "threshold_shift_V": -0.026, "largest_force_left_eV_per_angstrom": 0.105, "dopants": {"Ca": {"effective_coordination_number": 4.04, "oxygen_bond_angstrom": 2.308, "share_of_its_oxygens_on_Si": 0.58, "share_of_its_oxygens_on_Hf": 0.58}, "Ra": {"effective_coordination_number": 6.71, "oxygen_bond_angstrom": 2.799, "share_of_its_oxygens_on_Si": 0.2, "share_of_its_oxygens_on_Hf": 0.87}}, "Si_O_Si_bridges": 41, "oxygens_on_one_Si": 14, "O_O_bonds": 0}, "structure_from_the_learned_potentials": {"cell_angstrom": [10.5, 10.5, 29.0], "elements": "O O Si Si Si Si O Si O O O Si O O O O O O O O Si Si Si Si O O O O O O O Si O O O O O O Si O Si O O O Si Si Si Si O O Si Si Si O O O Si O O O O O O Si Si Si O O O O O O Hf O O O Hf O Hf O O Hf Hf O Hf O O O O Hf O Hf Hf O O O O O O O O O O O O O O O O Hf O O Hf Hf O Hf O O O O Hf Hf Hf O Hf Hf Hf Hf O O O O O O Hf O O O O Hf Hf O O Hf Ca O O O Ra Ca Ra O O Ca Ca O Ca O O Ca", "tags": "0100001111100111010100100100001000100110110110111110111110110001001100001121112222212221222111221122212121111112122221121212122112112221121121211111111111111111", "positions_angstrom": [[1.488, 1.186, 6.947], [3.291, 1.431, 9.794], [5.208, 3.607, 6.291], [2.001, 6.512, 8.512], [0.108, 1.765, 7.641], [2.524, 10.424, 6.721], [10.152, 4.868, 13.473], [7.846, 3.087, 15.555], [5.004, 3.411, 12.362], [3.443, 1.266, 12.398], [9.174, 3.856, 16.097], [10.142, 4.735, 7.941], [2.964, 9.984, 8.24], [10.154, 8.456, 9.715], [4.644, 9.672, 10.259], [6.769, 4.26, 15.192], [0.076, 7.246, 5.147], [6.09, 7.618, 12.652], [6.92, 10.474, 6.159], [5.587, 1.224, 14.039], [5.449, 0.636, 6.493], [6.545, 5.991, 6.432], [3.955, 4.414, 11.5], [3.738, 6.014, 6.156], [5.057, 3.62, 7.907], [6.793, 3.849, 9.85], [7.717, 6.801, 5.676], [5.443, 2.107, 5.814], [2.614, 6.814, 5.323], [1.752, 9.341, 5.789], [2.067, 7.201, 9.97], [5.653, 4.68, 8.97], [9.348, 0.839, 7.132], [1.266, 7.563, 7.516], [7.876, 8.61, 11.0], [9.539, 5.99, 7.121], [3.376, 6.123, 7.741], [1.068, 7.214, 14.198], [8.284, 4.014, 10.431], [9.103, 8.836, 6.262], [4.456, 2.134, 13.344], [0.311, 1.864, 9.205], [10.342, 3.314, 7.161], [9.202, 0.237, 10.443], [9.442, 5.846, 12.446], [9.23, 7.217, 6.076], [2.574, 1.863, 11.164], [7.528, 8.298, 12.576], [4.569, 5.039, 10.112], [9.181, 4.504, 9.208], [10.104, 1.544, 10.592], [4.172, 0.146, 9.118], [1.56, 8.602, 13.542], [8.192, 5.069, 11.67], [9.084, 2.718, 11.098], [1.283, 8.645, 11.894], [0.685, 7.713, 10.734], [7.96, 9.428, 8.356], [0.947, 1.542, 11.56], [8.623, 7.118, 13.125], [6.523, 4.466, 5.865], [3.907, 4.44, 5.728], [3.986, 0.092, 5.973], [8.742, 9.297, 9.824], [1.427, 7.761, 5.899], [8.323, 10.082, 6.93], [3.744, 5.691, 12.429], [2.626, 3.51, 11.246], [5.176, 6.732, 5.966], [1.083, 5.178, 8.552], [6.45, 5.825, 8.083], [5.37, 0.556, 8.113], [7.118, 0.34, 15.009], [9.371, 0.384, 20.17], [7.511, 4.274, 22.03], [2.247, 7.942, 19.715], [6.065, 9.169, 18.121], [9.192, 5.807, 20.182], [7.512, 8.055, 23.409], [0.516, 6.808, 21.828], [4.012, 4.28, 22.04], [5.762, 5.39, 22.314], [4.01, 8.058, 23.415], [5.842, 7.911, 19.765], [5.762, 0.146, 22.322], [0.512, 4.279, 22.04], [9.261, 1.509, 23.802], [7.792, 8.022, 18.177], [2.26, 1.514, 23.809], [4.011, 2.81, 23.433], [5.762, 1.511, 23.8], [9.064, 9.731, 18.501], [7.32, 6.395, 19.55], [2.353, 5.454, 20.192], [2.262, 9.206, 23.846], [2.261, 3.958, 23.853], [5.641, 5.403, 20.251], [7.023, 5.136, 17.985], [9.258, 3.954, 23.851], [0.514, 9.533, 22.03], [4.004, 1.561, 21.847], [0.748, 1.954, 15.668], [2.26, 6.764, 23.793], [0.368, 0.278, 18.135], [7.51, 1.556, 21.844], [2.678, 0.511, 16.813], [0.263, 5.691, 17.935], [4.058, 8.915, 18.163], [4.625, 6.086, 15.245], [5.391, 4.971, 16.72], [1.72, 2.711, 18.328], [4.0, 6.809, 21.829], [0.622, 10.477, 16.014], [0.513, 8.056, 23.414], [5.764, 9.202, 23.841], [2.262, 0.152, 22.327], [7.512, 9.529, 22.023], [1.487, 8.731, 16.723], [4.476, 3.248, 17.097], [4.01, 9.533, 22.03], [2.762, 2.459, 16.272], [0.511, 2.809, 23.434], [4.023, 6.959, 19.677], [9.263, 6.759, 23.782], [0.471, 1.574, 19.709], [9.262, 5.39, 22.314], [2.261, 5.396, 22.318], [2.14, 9.532, 18.474], [3.481, 2.863, 14.422], [5.765, 3.956, 23.852], [7.246, 1.964, 16.585], [9.103, 10.014, 16.41], [5.76, 6.762, 23.78], [0.513, 1.561, 21.847], [7.511, 2.807, 23.43], [2.183, 0.419, 20.079], [7.088, 0.165, 18.787], [9.26, 9.199, 23.839], [9.71, 2.926, 18.893], [0.587, 6.601, 19.691], [9.263, 0.146, 22.323], [8.277, 2.05, 14.342], [7.51, 6.803, 21.826], [0.255, 3.835, 17.33], [2.48, 5.448, 14.317], [6.042, 9.496, 16.126], [4.265, 6.065, 17.96], [10.329, 8.332, 19.031], [9.521, 6.992, 15.859], [7.612, 2.415, 18.812], [3.874, 3.122, 19.633], [1.806, 4.27, 16.107], [10.45, 6.405, 11.313], [5.949, 5.531, 13.437], [10.328, 2.675, 13.702], [0.718, 9.866, 14.138], [4.093, 8.134, 11.667], [7.72, 9.549, 13.599], [3.159, 8.711, 13.707], [3.875, 8.33, 15.773]]}, "structure_after_r2SCAN": {"cell_angstrom": [10.5, 10.5, 29.0], "elements": "O O Si Si Si Si O Si O O O Si O O O O O O O O Si Si Si Si O O O O O O O Si O O O O O O Si O Si O O O Si Si Si Si O O Si Si Si O O O Si O O O O O O Si Si Si O O O O O O Hf O O O Hf O Hf O O Hf Hf O Hf O O O O Hf O Hf Hf O O O O O O O O O O O O O O O O Hf O O Hf Hf O Hf O O O O Hf Hf Hf O Hf Hf Hf Hf O O O O O O Hf O O O O Hf Hf O O Hf Ca O O O Ra Ca Ra O O Ca Ca O Ca O O Ca", "tags": "0100001111100111010100100100001000100110110110111110111110110001001100001121112222212221222111221122212121111112122221121212122112112221121121211111111111111111", "positions_angstrom": [[1.488, 1.186, 6.947], [3.28, 1.438, 9.766], [5.208, 3.607, 6.291], [2.001, 6.512, 8.512], [0.108, 1.765, 7.641], [2.524, 10.424, 6.721], [10.241, 5.086, 13.397], [7.645, 3.369, 15.499], [4.904, 3.589, 12.346], [3.432, 1.393, 12.362], [8.936, 4.249, 15.966], [10.142, 4.735, 7.941], [2.964, 9.984, 8.24], [10.152, 8.59, 9.614], [4.66, 9.692, 10.257], [6.484, 4.462, 15.137], [0.076, 7.246, 5.147], [5.994, 7.779, 12.619], [6.92, 10.474, 6.159], [5.503, 1.458, 14.044], [5.449, 0.636, 6.493], [6.545, 5.991, 6.432], [3.856, 4.533, 11.44], [3.738, 6.014, 6.156], [5.057, 3.62, 7.907], [6.788, 3.875, 9.877], [7.717, 6.801, 5.676], [5.443, 2.107, 5.814], [2.614, 6.814, 5.323], [1.752, 9.341, 5.789], [2.029, 7.257, 9.949], [5.653, 4.68, 8.97], [9.348, 0.839, 7.132], [1.266, 7.563, 7.516], [7.878, 8.682, 11.005], [9.539, 5.99, 7.121], [3.376, 6.123, 7.741], [0.858, 7.562, 14.067], [8.283, 4.074, 10.446], [9.103, 8.836, 6.262], [4.361, 2.32, 13.335], [0.293, 1.883, 9.2], [10.342, 3.314, 7.161], [9.148, 0.318, 10.439], [9.406, 6.029, 12.427], [9.23, 7.217, 6.076], [2.559, 1.931, 11.114], [7.445, 8.435, 12.571], [4.56, 5.106, 10.074], [9.172, 4.516, 9.199], [10.094, 1.59, 10.594], [4.172, 0.146, 9.118], [1.397, 8.935, 13.433], [8.219, 5.157, 11.652], [9.098, 2.785, 11.12], [1.233, 8.889, 11.763], [0.662, 7.87, 10.661], [7.96, 9.428, 8.356], [0.944, 1.596, 11.533], [8.506, 7.228, 13.127], [6.523, 4.466, 5.865], [3.907, 4.44, 5.728], [3.986, 0.092, 5.973], [8.723, 9.366, 9.82], [1.427, 7.761, 5.899], [8.323, 10.082, 6.93], [3.564, 5.832, 12.32], [2.579, 3.58, 11.118], [5.176, 6.732, 5.966], [1.083, 5.178, 8.552], [6.45, 5.825, 8.083], [5.37, 0.556, 8.113], [7.051, 0.556, 14.993], [9.088, 0.791, 20.038], [7.214, 4.697, 21.912], [1.948, 8.304, 19.601], [5.785, 9.532, 18.047], [8.904, 6.207, 20.064], [7.215, 8.478, 23.291], [0.22, 7.232, 21.709], [3.715, 4.703, 21.921], [5.465, 5.814, 22.195], [3.713, 8.481, 23.296], [5.545, 8.276, 19.659], [5.465, 0.57, 22.203], [0.215, 4.702, 21.921], [8.964, 1.932, 23.684], [7.521, 8.413, 18.096], [1.964, 1.937, 23.691], [3.714, 3.233, 23.315], [5.465, 1.934, 23.681], [8.793, 10.118, 18.385], [7.032, 6.787, 19.43], [2.045, 5.847, 20.089], [1.965, 9.629, 23.728], [1.965, 4.382, 23.734], [5.36, 5.794, 20.14], [6.737, 5.578, 17.851], [8.961, 4.378, 23.733], [0.218, 9.956, 21.911], [3.707, 1.984, 21.728], [0.509, 2.295, 15.57], [1.963, 7.187, 23.674], [0.079, 0.651, 17.992], [7.213, 1.98, 21.726], [2.396, 0.805, 16.676], [0.052, 6.033, 17.824], [3.765, 9.236, 18.068], [4.401, 6.383, 15.14], [5.118, 5.28, 16.63], [1.465, 3.027, 18.19], [3.703, 7.232, 21.71], [0.406, 10.815, 15.875], [0.217, 8.479, 23.296], [5.467, 9.625, 23.723], [1.965, 0.575, 22.209], [7.215, 9.952, 21.905], [1.191, 9.059, 16.61], [4.254, 3.536, 17.025], [3.713, 9.956, 21.911], [2.555, 2.774, 16.192], [0.214, 3.232, 23.316], [3.726, 7.328, 19.542], [8.966, 7.182, 23.663], [0.223, 1.959, 19.561], [8.965, 5.813, 22.195], [1.964, 5.819, 22.2], [1.839, 9.879, 18.367], [3.316, 3.046, 14.344], [5.468, 4.379, 23.734], [7.13, 2.25, 16.571], [8.839, 10.359, 16.253], [5.463, 7.185, 23.662], [0.216, 1.984, 21.728], [7.215, 3.23, 23.312], [1.888, 0.768, 19.966], [6.801, 0.512, 18.729], [8.963, 9.623, 23.721], [9.459, 3.316, 18.766], [0.3, 6.969, 19.564], [8.966, 0.569, 22.204], [8.115, 2.332, 14.296], [7.213, 7.226, 21.707], [0.026, 4.18, 17.188], [2.129, 5.709, 14.144], [5.831, 9.796, 16.056], [3.945, 6.352, 17.869], [10.064, 8.716, 18.876], [9.34, 7.42, 15.836], [7.37, 2.74, 18.823], [3.602, 3.614, 19.551], [1.628, 4.583, 16.002], [10.366, 6.626, 11.275], [5.729, 5.718, 13.407], [10.153, 2.889, 13.574], [0.558, 10.227, 13.979], [3.98, 8.283, 11.711], [7.615, 9.703, 13.578], [2.991, 9.02, 13.653], [3.653, 8.605, 15.708]]}, "run_times": ["melt and quench of 2 cells with the learned potential PET-MAD, 64 runs (160 atoms): 3,443 to 6,582 s each on 4 vCPUs (AMD EPYC, Intel Xeon).", "r²SCAN relaxation, 127 runs (160 atoms): 231 to 2,718 s each on 16 vCPUs (AMD EPYC, Intel Xeon).", "HSE06 single point, 4 runs (160 atoms): 812 to 946 s each on 16 vCPUs (Intel Xeon)."]}